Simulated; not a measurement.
{"formula": "Pb4GeS5", "space_group": "I4", "property": "orbital make-up of the electronic states", "method": {"name": "r²SCAN+rVV10, with Löwdin's projections of the states", "program": "our DFT code", "known_error": "In our tests on 61 crystals, our DFT code and VASP agreed within 0.05 eV on a centre and 1 point on a share nine times in ten, but another choice of orbitals often changes a share by 10 to 60% of itself, and typically moves a centre by 0.1 eV, or by 0.3 for an early metal's d and 0.7 for a metal's p."}, "notes": ["Our DFT code projects the states on free atoms' orbitals, made orthogonal by Löwdin's method, and our own script averages over energy, so counts and shares are approximate.", "A shell's centre is the mean energy of the middle 80% of its filled states, over all its element's atoms, and its marks are the means around their 10% and 90% points. Its count includes its share of the bonds, so a formally empty shell has one too.", "Energies are from the valence-band top, and states are counted down to −17 eV. A shell may have gaps between its marks, so its centre is a mean and needn't be a level. Weight in a distant band can pull a mark far out, and the centre too.", "The shares of the highest filled and the lowest empty state are means over any states that are degenerate with them. Those within 0.3 eV can differ, since a flatter band nearby can outweigh that state.", "The rest of the states lies in shells that aren't named, such as most elements' outer s, or in no orbital, as between the atoms.", "These states are calculated without spin–orbit coupling, which would split Pb 6p, and could mix or swap the make-up of the band edges.", "The remaining notes are on the crystal's structure and ground state.", "The ground state's two gaps alone don't show whether spin–orbit coupling has inverted the bands.", "Without spin–orbit coupling, the gap in r²SCAN+rVV10 of a compound of Pb, Bi or Po can be far wider than the real one, as it is in PbTe and Bi₂Te₃.", "With spin–orbit coupling a gap in r²SCAN+rVV10 is usually too narrow, unless the bands are inverted, so it needn't be nearer the real one than the gap without."], "values": {"filled_shells": {"Pb 6s": {"electrons_per_atom": 1.9, "centre_eV": -7.43, "lower_mark_eV": -9.9, "upper_mark_eV": -1.6}, "Pb 6p": {"electrons_per_atom": 1.5, "centre_eV": null, "lower_mark_eV": null, "upper_mark_eV": -1.7}, "Ge 4s": {"electrons_per_atom": 1.9, "centre_eV": -6.71, "lower_mark_eV": -10.9, "upper_mark_eV": -0.9}, "Ge 4p": {"electrons_per_atom": 1.8, "centre_eV": null, "lower_mark_eV": null, "upper_mark_eV": -1.6}, "S 3p": {"electrons_per_atom": 4.6, "centre_eV": -2.86, "lower_mark_eV": -6.2, "upper_mark_eV": -1.1}}, "shares_within_0.3_eV_of_the_valence_band_top_percent": {"S 3p": 59, "Pb 6s": 16, "Ge 4s": 10, "Pb 6p": 8, "Ge 4p": 3, "the rest": 4}, "shares_within_0.3_eV_of_the_conduction_band_bottom_percent": {"Pb 6p": 56, "Ge 4p": 12, "S 3p": 8, "Pb 6s": 2, "the rest": 22}, "shares_of_the_highest_filled_state_percent": {"S 3p": 59, "Pb 6s": 18, "Ge 4s": 9, "Pb 6p": 7, "Ge 4p": 3, "the rest": 4}, "shares_of_the_lowest_empty_state_percent": {"Pb 6p": 55, "Ge 4p": 12, "S 3p": 8, "Pb 6s": 2, "the rest": 23}}, "structure": {"cell": {"a": 9.239, "c": 5.916}, "sites": [["Pb", "8c", 0.1005, 0.3011, 0], ["Ge", "2a", 0, 0, 0.4778], ["S", "2a", 0, 0, 0.0756], ["S", "8c", 0.0968, 0.2881, 0.5088]], "relaxed_in": "r²SCAN+rVV10", "starting_structure": "a calculated one from the Alexandria database"}, "ground_state": {"method": "r²SCAN+rVV10", "program": "our DFT code", "energy_above_hull_meV_per_atom": 48, "magnetic_order": "none"}, "notes_on_the_results": {"notes": ["Part of Pb 6p lies far down, among the s bands, which pull its lower mark down to −13.1 eV, and can pull its centre too, which comes out at −4.68 eV, so neither is given as a value.", "Part of Ge 4p lies far down, among the s bands, which pull its lower mark down to −12.7 eV, and can pull its centre too, which comes out at −4.39 eV, so neither is given as a value."]}, "run_times": {"this_property": ["Our DFT code, r²SCAN+rVV10 single point with density of states (10 atoms, 6×6×6 k-mesh, 11×11×11 k-mesh for the density of states): 20 s on 16 vCPUs (AMD EPYC)."]}}